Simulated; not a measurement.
{"formula": "RbAg2Hg2F7", "space_group": "Immm", "property": "relaxed structure and formation energy", "method": {"name": "r²SCAN", "program": "our DFT code", "known_error": "On oxides and halides in our tests, it missed measured formation enthalpies by 0.07 eV per atom and volumes by 1% on average. Its competing phases and elements may have used any of our builds. Put on one zero, their energies agreed within 0.13 meV per atom in nine of ten, but about one magnetic run in fifty ended in another state."}, "notes": ["The values with spin–orbit coupling rest on a further run, with no atom moved. All the others leave it out. In our tests on six compounds, our DFT code and VASP differed by 0.01 eV per atom on average in the coupling's effect on the formation energy.", "The hull is built from a list of measured and predicted phases of these elements, in the same method. Most of those were relaxed by a learned potential and then loosely by DFT, which in a few left the potential's cell as it was.", "In our tests the cohesive energies of 22 transition metals missed by 0.4 eV per atom on average, and a compound carries its elements' errors in proportion.", "A label such as F1 counts that element's sites, in the structure's order.", "The formation energy is relative to bcc Rb, fcc Ag, solid Hg and F₂ molecules.", "Our list of phases has no other structure of this formula, so none was compared.", "r²SCAN puts Cu's and Ag's filled d levels too high, so such a compound's gap is typically 1 to 2 eV too narrow, and can close."], "caution": "Some of these results are doubtful; see the notes after them.", "structure": {"cell": {"a": 4.469, "b": 4.785, "c": 19.537}, "sites": [["Rb", "2a", 0, 0, 0], ["Ag", "4j", 0.5, 0, 0.2257], ["Hg", "4i", 0, 0, 0.3853], ["F", "2c", 0.5, 0.5, 0], ["F", "4i", 0, 0, 0.2652], ["F", "4j", 0.5, 0, 0.1017], ["F", "4j", 0.5, 0, 0.3793]], "relaxed_in": "r²SCAN", "before_relaxation": {"source": "a calculated one from the Alexandria database", "space_group": "Immm", "cell": {"a": 4.533, "b": 4.867, "c": 20.367}, "sites": [["Rb", "2a", 0, 0, 0], ["Ag", "4j", 0.5, 0, 0.2255], ["Hg", "4i", 0, 0, 0.388], ["F", "2c", 0.5, 0.5, 0], ["F", "4i", 0, 0, 0.2702], ["F", "4j", 0.5, 0, 0.1054], ["F", "4j", 0.5, 0, 0.388]]}}, "values": {"formation_energy_eV_per_atom": -1.64, "energy_above_hull_meV_per_atom": 55, "cohesive_energy_eV_per_atom": 2.77, "band_gap_eV": 0.11, "gap_is_direct": false, "least_direct_gap_eV": 0.92, "density_g_per_cm3": 6.64, "volume_Å3_per_atom": 17.41, "magnetic_order": "none", "formation_energy_with_spin_orbit_eV_per_atom": -1.629, "band_gap_with_spin_orbit_eV": 0.09, "least_direct_gap_with_spin_orbit_eV": 0.83, "dimensions_of_bonding": 3, "is_polar": false, "nearest_neighbours_Å": {"Hg–F": 2.24, "Ag–F": 2.36, "Rb–F": 2.99}, "neighbours": {"Rb": "12 F (4 at 2.99, 4 at 3.27 and 4 at 3.36 Å) [RbF₁₂ cuboctahedron]", "Ag": "5 F (2 at 2.36, 2 at 2.40 and 1 at 2.42 Å)", "Hg": "6 F (3 at 2.24, 1 at 2.35 and 2 at 2.41 Å) [HgF₆ octahedron, angles 84 to 96°]", "F1": "2 Hg at 2.24 Å (180° apart) and 4 Rb at 3.27 Å", "F2": "1 Hg at 2.35 Å and 4 Ag (2 at 2.36 and 2 at 2.40 Å)", "F3": "2 Hg at 2.41 Å, 1 Ag at 2.42 Å and 2 Rb at 2.99 Å", "F4": "2 Hg at 2.24 Å (174° apart) and 2 Rb at 3.36 Å"}, "shortest_distances_of_other_pairs_Å": {"Ag–Hg": 3.23, "Ag–Ag": 3.41, "Rb–Hg": 3.97}, "lowest_mixture_of_other_formulas": [{"formula": "RbHgF3", "space_group": "Pnma", "share_of_atoms": 0.417, "formation_energy_eV_per_atom": -2.174, "structure_is_by_analogy": true}, {"formula": "AgF", "space_group": "P6_3/mmc", "share_of_atoms": 0.333, "formation_energy_eV_per_atom": -1.159, "structure_is_from": "our own calculations"}, {"formula": "HgF2", "space_group": "Fm-3m", "share_of_atoms": 0.25, "formation_energy_eV_per_atom": -1.614, "structure_is_from": "the Materials Project"}], "energy_above_that_mixture_meV_per_atom": 55}, "notes_on_the_results": {"notes": ["DFT reaches this structure both by itself and after a learned potential has taken the relaxation's first steps. No distortion of lower symmetry was looked for, except any that an order of spins or orbitals brings, so the crystal may be unstable against one.", "With a gap as narrow as this crystal's, r²SCAN can put the wrong valley lowest, as it does in Ge.", "Through its 5 F, Ag shares edges with 4 Ag and 2 Hg, and corners with 4 Ag (Ag–F–Ag 142 to 172°) and 2 Hg. Through its 6 F, Hg shares edges with 2 Ag, and corners with 2 Ag and 5 Hg (Hg–F–Hg 168 to 180°). That count leaves out Rb.", "The RbHgF₃ in the mixture lies 11 meV per atom below a measured form, which is in space group Pm-3m (COD 1527534).", "The AgF in the mixture lies 20 meV per atom below a measured form, which is in space group Fm-3m (COD 9008598).", "No lower state came from starting with parallel or opposed spins.", "The band gap is indirect, from the zone-boundary point k = (0.5, 0.5, 0) to Γ. The least direct gap lies at Γ. Here k is in the reciprocal axes of the conventional cell."]}, "run_times": {"relaxation_and_ground_state": ["The learned potential PET-MAD, first guess at the structure, which DFT may not use (12 atoms): 10 s on 4 vCPUs (AMD EPYC).", "Our DFT code, r²SCAN single point, 9 runs (12 atoms): from 10 s (64 k-points, light settings) to 24 s (240 k-points) on 4 vCPUs (Intel Xeon), summing to 2.7 min.", "Our DFT code, r²SCAN single point (24 atoms, 32 k-points, spin-polarised, light settings): 14 s on 16 vCPUs (Intel Xeon).", "Our DFT code, r²SCAN relaxation (12 atoms, 240 k-points, 8 steps): 18 s on 16 vCPUs (Intel Xeon).", "Our DFT code, r²SCAN relaxation (12 atoms, 48 k-points, 8 steps): 18 s on 4 vCPUs (Intel Xeon).", "Our DFT code, r²SCAN single point with band energies (12 atoms, 147 k-points, bands at 99 k-points): 13 s on 16 vCPUs (Intel Xeon).", "Our DFT code, r²SCAN single point with band energies (12 atoms, 147 k-points, bands at 10 k-points): 29 s on 4 vCPUs (Intel Xeon).", "Our DFT code, r²SCAN+SOC single point with band energies (12 atoms, 64 k-points, bands at 11 k-points): 6 s on 16 vCPUs (AMD EPYC).", "Together these used 28 vCPU-minutes."]}}